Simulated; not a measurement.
{"formula": "Cd2GeO4", "space_group": "Pnma", "property": "an insulator's quasiparticle gap, as photoemission measures it", "method": {"name": "a repeat of G₀W₀, starting from the crystal as relaxed in r²SCAN", "program": "VASP 6.6.1", "settings": {"start": "r²SCAN"}, "as_run": ["G₀W₀ was repeated only on a coarser k-mesh and with the smaller bases, with no estimate of the repeat's own error. The corrections for finer meshes and for the largest basis are our DFT code's in both results, and are unchecked."], "by_quantity": ["band gap, least direct gap: G₀W₀ from r²SCAN"], "the_first_calculation_in_general": "One step of many-body perturbation theory corrects a starting functional's band edges for screened exchange and correlation. Excitons, phonons and spin–orbit coupling, which usually lower absorption edges, are left out. Started from r²SCAN it averaged 0.1 eV above 24 simple solids' measured gaps, and started from HSE06 0.3, scattering by 0.2. From r²SCAN, shallow filled d levels left gaps too narrow, by 1.4 eV in CuCl and 0.5 in ZnO, probably partly because our basis is incomplete. Our DFT code calculates the quasiparticle levels. Our own scripts extrapolate them in plane waves and k-points, interpolate the corrections onto the crystal's denser bands, and for heavy atoms may estimate spin–orbit coupling from its effect in r²SCAN."}, "notes": ["VASP repeated G₀W₀ from r²SCAN on the ground state's structure, with its own PAW files, on 2 k-points. VASP also repeated the runs that extrapolate the basis, up to a cutoff of 165 eV in the screening, on a coarse mesh. The corrections for finer meshes and higher cutoffs are our DFT code's."], "caution": "Some of these results are doubtful; see the notes after them.", "values": {"band_gap_by_G₀W₀_from_r²SCAN_in_eV": 3.27, "least_direct_gap_by_G₀W₀_from_r²SCAN_in_eV": 3.27, "excess_of_the_least_direct_gap_over_the_band_gap_by_G₀W₀_from_r²SCAN_in_eV": 0}, "structure": {"cell": {"a": 11.179, "b": 6.597, "c": 5.22}, "sites": [["Cd", "4a", 0, 0, 0], ["Cd", "4c", 0.2197, 0.25, 0.4883], ["Ge", "4c", 0.4017, 0.25, 0.933], ["O", "4c", 0.0471, 0.25, 0.7105], ["O", "4c", 0.4038, 0.25, 0.2668], ["O", "8d", 0.1652, 0.539, 0.2801]], "relaxed_in": "r²SCAN", "starting_structure": "a measured one from the Crystallography Open Database"}, "notes_on_the_results": {"notes": ["Band gap by G₀W₀: 3.27 eV with VASP's runs in place of those of our DFT code, against 3.25 from our DFT code alone.", "G₀W₀ was repeated only on a coarser k-mesh and with the smaller bases, with no estimate of the repeat's own error. The corrections for finer meshes and for the largest basis are our DFT code's in both results, and are unchecked."]}, "run_times": {"this_calculation": ["VASP, G₀W₀@r²SCAN quasiparticle energies with their ground state, 2 runs (28 atoms, 2 k-points): 11 min (1,120 bands, 105 eV screening cutoff) and 14 min (1,040 bands, 100 eV screening cutoff) on 16 vCPUs.", "VASP, G₀W₀@r²SCAN quasiparticle energies with their ground state (28 atoms, 2 k-points, 2,040 bands, 165 eV screening cutoff): 14 min on 60 vCPUs (Intel Xeon).", "Together these used 21 vCPU-hours."]}}